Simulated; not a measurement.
{"formula": "CaBiGaB2O7", "space_group": "Cmm2", "property": "refractive index and optical absorption", "method": {"name": "r²SCAN with spin–orbit coupling, by independent particles, with the shift that would give HSE06's gap without the coupling, and without excitons, local fields or phonons", "program": "dft", "known_error": "In our tests it missed 15 measured gaps of compounds of Tl, Pb or Bi by 0.4 eV on average, mostly too low, and eight refractive indices were 4% too high."}, "notes": ["Each transition is smeared by 0.1 eV, which limits how well an onset is placed.", "The remaining notes are on the crystal's structure and ground state.", "With spin–orbit coupling a gap in r²SCAN is usually too narrow, so it needn't be nearer the real one than the gap without."], "structure": {"cell": {"a": 10.483, "b": 10.482, "c": 4.794}, "sites": [["Ca", "4e", 0, 0.1622, 0], ["Bi", "4d", 0.3326, 0, 0.0084], ["Ga", "4c", 0.25, 0.25, 0.5054], ["B", "4d", 0.1311, 0, 0.4488], ["B", "4e", 0, 0.3646, 0.5611], ["O", "2a", 0, 0, 0.3476], ["O", "2b", 0, 0.5, 0.6568], ["O", "4d", 0.1448, 0, 0.7445], ["O", "4e", 0, 0.3501, 0.2695], ["O", "8f", 0.1146, 0.3068, 0.7131], ["O", "8f", 0.1923, 0.1141, 0.2986]], "relaxed_in": "r²SCAN", "starting_structure": "a calculated one from the Materials Project"}, "values": {"refractive_index_at_long_wavelengths": 1.99, "electronic_permittivity": 3.96, "refractive_index_at_589_nm": 2.04, "refractive_index_at_589_nm_by_polarisation": {"along a": 2.08, "along b": 2.0, "along c": 2.05}, "birefringence_at_long_wavelengths": 0.065, "birefringence_at_589_nm": 0.074, "abbe_number": 26, "onset_of_direct_absorption_at_1_per_μm_eV": 4.49, "onset_above_band_gap_eV": 0.17, "onset_of_direct_absorption_at_10_per_μm_eV": 4.49, "direct_absorption_at_589_nm_per_μm": 0, "efficiency_of_an_ideal_solar_cell_0.5_μm_thick_by_direct_absorption_percent": 0.0}, "ground_state": {"method": "r²SCAN", "program": "dft", "energy_above_hull_meV_per_atom": 2, "magnetic_order": "none"}, "notes_on_the_results": {"notes": ["Every transition is moved up by 0.78 eV, which without the coupling would make the least direct gap 5.16 eV, as in HSE06. The coupling narrows r²SCAN's least direct gap by 0.67 eV, to 3.71 eV, which the shift makes 4.49 eV. It narrows r²SCAN's band gap by 0.66 eV, and the same change turns the 4.98 eV in HSE06 into 4.33 eV.", "Up to 11 eV, the mean ε₂, smoothed, has peaks of 3.0 at 4.7 eV, 3.0 at 5.0 eV, 4.0 at 6.2 eV and 3.1 at 7.6 eV.", "Without the coupling, by the same functional and shift, absorption would reach 1 per μm at 5.16 eV, which is 0.18 eV above its band gap of 4.98 eV; the index at 589 nm would be 2.00; the Abbe number would be 33.6; a film's efficiency would be 0.0%.", "The remaining notes are on the crystal's structure and ground state.", "Without spin–orbit coupling, a wide gap in r²SCAN of an oxide of Bi is typically within about 10% of the measured edge of absorption."]}, "run_times": {"this_property": ["r²SCAN single point (24 atoms, 45 k-points): 20 s on 4 vCPUs (AMD EPYC).", "HSE06 single point with band energies (24 atoms, 36 k-points, bands at 5 k-points): 38 s on 16 vCPUs (AMD EPYC).", "r²SCAN+SOC single point with band energies (24 atoms, 45 k-points, with a search for the band edges over many further k-points): 15 s on 16 vCPUs (AMD EPYC).", "r²SCAN+SOC single point with independent-particle optics (24 atoms, 105 k-points, 2,835-point k-mesh for the optics, 144 empty bands): 61 min on 32 vCPUs (AMD EPYC).", "r²SCAN single point with independent-particle optics (24 atoms, 105 k-points, 2,835-point k-mesh for the optics, 72 empty bands): 7.3 min on 16 vCPUs (AMD EPYC).", "r²SCAN single point with independent-particle optics (24 atoms, 64 k-points, 72 empty bands): 9.8 min on 4 vCPUs (AMD EPYC).", "Together these used 36 vCPU-hours."]}}